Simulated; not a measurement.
{"formula": "AgPdF6", "space_group": "P-1", "property": "pair of antisites", "of": {"defect": "Ag and Pd on each other's sites", "charge": 0}, "method": {"name": "r²SCAN supercell, relaxed in a fixed cell", "program": "dft", "known_error": "It wasn't checked against measurement; in our tests larger cells changed it by up to 0.52 eV, and may change it by more where the two atoms aren't neighbours or leave their sites."}, "notes": ["Two nearby atoms of unlike elements, from among Ag and Pd, were exchanged in a ferromagnetic supercell of 96 atoms that repeats every 10.2 Å, and all atoms were relaxed in the fixed cell.", "Only the neutral defect was calculated, though in a crystal with a gap a charged one may cost less.", "An element's sites are numbered in the order in which the structure lists them.", "The remaining notes are on the crystal's structure and ground state.", "r²SCAN can choose the wrong magnetic order, or give one to a crystal that really has none."], "caution": "Some of these results are doubtful; see the notes after them.", "values": {"energy_to_exchange_two_nearby_atoms_eV": 1.4}, "structure": {"cell": {"a": 4.973, "b": 5.037, "c": 10.033, "alpha": 77.1, "beta": 77.61, "gamma": 60.98}, "sites": [["Ag", "1a", 0, 0, 0], ["Ag", "1h", 0.5, 0.5, 0.5], ["Pd", "2i", 0.2019, 0.2856, 0.2497], ["F", "2i", 0.0768, 0.6717, 0.8687], ["F", "2i", 0.138, 0.437, 0.6328], ["F", "2i", 0.1579, 0.951, 0.3626], ["F", "2i", 0.2607, 0.6265, 0.1361], ["F", "2i", 0.4654, 0.9791, 0.8658], ["F", "2i", 0.4898, 0.2318, 0.3672]], "relaxed_in": "r²SCAN", "starting_structure": "a measured one from the Crystallography Open Database"}, "ground_state": {"method": "r²SCAN", "program": "dft", "energy_above_hull_meV_per_atom": 0, "magnetic_order": "ferromagnetic"}, "notes_on_the_results": {"notes": ["Those differ slightly, which adds to the error of any difference between the runs, and can by itself fail a check.", "The cheapest pair is Ag2–Pd (3.95 Å), whose exchange takes 1.40 eV.", "The mean distance to the atoms that were nearest to each site goes from 2.12 to 2.08 Å with Pd on Ag2's site (4 F) and from 1.92 to 2.07 Å with Ag on Pd's site (6 F, which end at 2.02 to 2.22 Å). The distances that shorten by 0.4 Å or more, to under 3.6 Å, are 1 F–Pd from 2.41 to 1.90 Å, 1 F–Pd from 2.41 to 2.00 Å and 2 F–F from 3.29 to 2.83 Å. One F atom moves by 0.6 Å.", "The exchanged atoms' moments: Pd −0.6 μB, against +0.0 on its own site; Ag −0.6 μB, against +0.5 on its own site. Each is counted in a sphere whose size follows the atom's shortest bond, so part of a change can come from that. It changes the crystal's net moment by −4.00 μB. The crystal's gap in r²SCAN is 0.61 eV, and the swap leaves 1.0 electrons in it, about 0.2 eV above the valence band, and 1.0 empty states in it, about 0.4 eV above the valence band.", "A learned potential (PET-OMat) gave DFT its first guesses, and found no other low minimum by pushing the atoms around this pair, leaving aside any in which it goes back. Also relaxed: Ag1–Pd (3.99 Å), 0.04 eV higher; Ag1–Pd (3.67 Å), 0.06 eV higher; Ag2–Pd (3.67 Å), 0.08 eV higher; Ag2–Pd (3.75 Å), 0.08 eV higher; Ag1–Pd (3.71 Å), 0.09 eV higher.", "The remaining notes are on the crystal's structure and ground state.", "Without a U, the gap in r²SCAN of a compound with moments on an open d shell can be several times too narrow."]}, "run_times": {"this_property": ["The learned potential PET-OMat, relaxations of a supercell with an antisite pair (96 atoms, 6 defect positions): 1.9 min on 16 vCPUs (AMD EPYC).", "r²SCAN relaxation in a fixed cell, 6 runs (96 atoms, 8 k-points, spin-polarised): from 25 min (6 steps) to 40 min (11 steps) on 16 vCPUs (AMD EPYC), summing to 3.1 h.", "r²SCAN single point, 16 runs (spin-polarised): from 9 s (16 atoms, 48 k-points) to 5.3 min (96 atoms, 32 k-points) on 16 vCPUs (AMD EPYC), summing to 37 min.", "r²SCAN single point, 9 runs (96 atoms, 8 k-points, spin-polarised): 4.7 to 7.2 min each on 16 vCPUs (AMD EPYC), summing to 56 min.", "r²SCAN relaxation in a fixed cell, 2 runs (96 atoms, 8 k-points, spin-polarised): 2.0 min (6 steps) and 2.0 min (7 steps) on 16 vCPUs (AMD EPYC).", "Together these used 76 vCPU-hours.", "Its runs, timed or not, include those on the perfect crystal."]}}